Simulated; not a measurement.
{"series": "Al0.67Sc0.33N with n B on cation sites, in a cell of 48 formula units, as a film at -3% strain", "what_changes": "the number n", "about": "These values are gathered from the members' own records, and the series may have further members that aren't given here. A pair of members is compared in the methods that have both. The methods disagree on it if two put it in opposite orders, each by more than any stated margin, and it's otherwise too close to tell if one is within that margin. Signs are counted likewise. A percentage is null where the mean size is within the margin. Agreement between methods doesn't show that they're right.", "quantities": [{"quantity": "the wurtzite phase's gap, in eV", "methods_and_checks": ["DFT, from structures that the learned potential PET-MAD proposed. Each semilocal functional has its own relaxations, and any other method is a single point on those of r²SCAN+rVV10. A film is a bulk cell, strained from its own composition's stress-free wurtzite phase. The gap counts a defect's level. The nearest checks against measurements follow. The HSE06 gap, against AlScN, AlBN, AlYN and ZnMgO films: 12% off on 13 values (mark 10%); the changes are 39% off; 7 of 8 go the right way. This missed our marks."], "members": [{"member": "n = 0 (Al32Sc16N48)", "r²SCAN+rVV10": 3.96, "r²SCAN": 3.98, "PBEsol": 3.52, "LDA": 3.49, "HSE06": 4.86}, {"member": "n = 4 (Al28Sc16B4N48)", "r²SCAN+rVV10": 3.0, "r²SCAN": 2.99, "PBEsol": 2.56, "LDA": 2.56, "HSE06": 3.87}, {"member": "n = 8 (Al24Sc16B8N48)", "r²SCAN+rVV10": 2.61, "r²SCAN": 2.61, "PBEsol": 2.26, "LDA": 2.23, "HSE06": 3.45}], "agreement": {"margin": 0.03, "all methods": {"on_each_member's_sign": {"agree": 3, "disagree": 0}, "on_each_pair's_order": {"agree": 3, "disagree": 0}}, "r²SCAN against r²SCAN+rVV10": {"on_each_member's_sign": {"agree": 3, "disagree": 0}, "on_each_pair's_order": {"agree": 3, "disagree": 0}, "mean_difference": 0.00333, "mean_absolute_difference_as_percent_of_the_mean_size": 0.3, "mean_absolute_difference_in_changes_between_members_as_percent_of_their_mean_size": 2.2}, "PBEsol against r²SCAN+rVV10": {"on_each_member's_sign": {"agree": 3, "disagree": 0}, "on_each_pair's_order": {"agree": 3, "disagree": 0}, "mean_difference": -0.41, "mean_absolute_difference_as_percent_of_the_mean_size": 12.9, "mean_absolute_difference_in_changes_between_members_as_percent_of_their_mean_size": 6.7}, "LDA against r²SCAN+rVV10": {"on_each_member's_sign": {"agree": 3, "disagree": 0}, "on_each_pair's_order": {"agree": 3, "disagree": 0}, "mean_difference": -0.43, "mean_absolute_difference_as_percent_of_the_mean_size": 13.5, "mean_absolute_difference_in_changes_between_members_as_percent_of_their_mean_size": 6.7}, "HSE06 against r²SCAN+rVV10": {"on_each_member's_sign": {"agree": 3, "disagree": 0}, "on_each_pair's_order": {"agree": 3, "disagree": 0}, "mean_difference": 0.87, "mean_absolute_difference_as_percent_of_the_mean_size": 27.3, "mean_absolute_difference_in_changes_between_members_as_percent_of_their_mean_size": 4.4}}}, {"quantity": "the barrier to uniform reversal by the layered hexagonal structure, in meV per formula unit", "methods_and_checks": ["DFT, from structures that the learned potential PET-MAD proposed. Each semilocal functional has its own relaxations, and any other method is a single point on those of r²SCAN+rVV10. A film is a bulk cell, strained from its own composition's stress-free wurtzite phase. A barrier is its top over the starting state, so it leaves out the larger climb from any lower structure on the way. Barriers have no measured values. The nearest checks against measurements follow, for r²SCAN+rVV10. The steepest slope of a uniform reversal's energy against its polarisation, in stress-free cells, against alloy films' coercive fields: 4.0 times as large on 9 values (mark 50%). This missed our marks. In clamped AlScN it's 6 times. Films switch by nuclei and moving walls. That slope's relative changes, against those of coercive fields: the changes are 39% off; 12 of 14 go the right way. This met our marks."], "members": [{"member": "n = 0 (Al32Sc16N48)", "r²SCAN+rVV10": 467.8, "r²SCAN": 476.7, "PBEsol": 417.3, "LDA": 415.9, "HSE06": 462.3}, {"member": "n = 4 (Al28Sc16B4N48)", "r²SCAN+rVV10": 344.9, "r²SCAN": 352.5, "PBEsol": 304.0, "LDA": 301.9, "HSE06": 342.2}, {"member": "n = 8 (Al24Sc16B8N48)", "r²SCAN+rVV10": 291.3, "r²SCAN": 290.9, "PBEsol": 270.5, "LDA": 275.7, "HSE06": 290.3}], "agreement": {"margin": 2.0, "all methods": {"on_each_member's_sign": {"agree": 3, "disagree": 0}, "on_each_pair's_order": {"agree": 3, "disagree": 0}}, "r²SCAN against r²SCAN+rVV10": {"on_each_member's_sign": {"agree": 3, "disagree": 0}, "on_each_pair's_order": {"agree": 3, "disagree": 0}, "mean_difference": 5.37, "mean_absolute_difference_as_percent_of_the_mean_size": 1.5, "mean_absolute_difference_in_changes_between_members_as_percent_of_their_mean_size": 5.3}, "PBEsol against r²SCAN+rVV10": {"on_each_member's_sign": {"agree": 3, "disagree": 0}, "on_each_pair's_order": {"agree": 3, "disagree": 0}, "mean_difference": -37.4, "mean_absolute_difference_as_percent_of_the_mean_size": 10.2, "mean_absolute_difference_in_changes_between_members_as_percent_of_their_mean_size": 16.8}, "LDA against r²SCAN+rVV10": {"on_each_member's_sign": {"agree": 3, "disagree": 0}, "on_each_pair's_order": {"agree": 3, "disagree": 0}, "mean_difference": -36.8, "mean_absolute_difference_as_percent_of_the_mean_size": 10.0, "mean_absolute_difference_in_changes_between_members_as_percent_of_their_mean_size": 20.6}, "HSE06 against r²SCAN+rVV10": {"on_each_member's_sign": {"agree": 3, "disagree": 0}, "on_each_pair's_order": {"agree": 3, "disagree": 0}, "mean_difference": -3.07, "mean_absolute_difference_as_percent_of_the_mean_size": 0.8, "mean_absolute_difference_in_changes_between_members_as_percent_of_their_mean_size": 2.5}}}, {"quantity": "the barrier on the lowest free path found, in meV per formula unit", "methods_and_checks": ["DFT, from structures that the learned potential PET-MAD proposed. Each semilocal functional has its own relaxations, and any other method is a single point on those of r²SCAN+rVV10. A film is a bulk cell, strained from its own composition's stress-free wurtzite phase. A barrier is its top over the starting state, so it leaves out the larger climb from any lower structure on the way. On a free path the rows of atoms needn't reverse in step, so its barrier depends on the cell's size. The main method is r²SCAN+rVV10. The other methods have only the saddle that is highest in the main one. Barriers have no measured values. The nearest checks against measurements follow, for r²SCAN+rVV10. The steepest slope of a uniform reversal's energy against its polarisation, in stress-free cells, against alloy films' coercive fields: 4.0 times as large on 9 values (mark 50%). This missed our marks. In clamped AlScN it's 6 times. Films switch by nuclei and moving walls. That slope's relative changes, against those of coercive fields: the changes are 39% off; 12 of 14 go the right way. This met our marks."], "members": [{"member": "n = 0 (Al32Sc16N48)", "r²SCAN+rVV10": 68.8, "r²SCAN": 63.2, "PBEsol": 69.0, "LDA": 73.8, "HSE06": 61.2}, {"member": "n = 4 (Al28Sc16B4N48)", "r²SCAN+rVV10": 39.4, "r²SCAN": 35.8, "PBEsol": 39.9, "LDA": 43.4, "HSE06": 36.7}, {"member": "n = 8 (Al24Sc16B8N48)", "note": "Its own record lists a doubt. In PET-MAD the free path passes through a structure 35 meV per formula unit below both polar states. The barrier that is given counts from the start, and the climb out of that structure is larger.", "r²SCAN+rVV10": 22.6, "r²SCAN": 18.0, "PBEsol": 23.2, "LDA": 26.7, "HSE06": 16.8}], "agreement": {"margin": 2.0, "all methods": {"on_each_member's_sign": {"agree": 3, "disagree": 0}, "on_each_pair's_order": {"agree": 3, "disagree": 0}}, "r²SCAN against r²SCAN+rVV10": {"on_each_member's_sign": {"agree": 3, "disagree": 0}, "on_each_pair's_order": {"agree": 3, "disagree": 0}, "mean_difference": -4.6, "mean_absolute_difference_as_percent_of_the_mean_size": 10.6, "mean_absolute_difference_in_changes_between_members_as_percent_of_their_mean_size": 4.3}, "PBEsol against r²SCAN+rVV10": {"on_each_member's_sign": {"agree": 3, "disagree": 0}, "on_each_pair's_order": {"agree": 3, "disagree": 0}, "mean_difference": 0.433, "mean_absolute_difference_as_percent_of_the_mean_size": 1.0, "mean_absolute_difference_in_changes_between_members_as_percent_of_their_mean_size": 0.9}, "LDA against r²SCAN+rVV10": {"on_each_member's_sign": {"agree": 3, "disagree": 0}, "on_each_pair's_order": {"agree": 3, "disagree": 0}, "mean_difference": 4.37, "mean_absolute_difference_as_percent_of_the_mean_size": 10.0, "mean_absolute_difference_in_changes_between_members_as_percent_of_their_mean_size": 2.2}, "HSE06 against r²SCAN+rVV10": {"on_each_member's_sign": {"agree": 3, "disagree": 0}, "on_each_pair's_order": {"agree": 3, "disagree": 0}, "mean_difference": -5.37, "mean_absolute_difference_as_percent_of_the_mean_size": 12.3, "mean_absolute_difference_in_changes_between_members_as_percent_of_their_mean_size": 10.6}}}, {"quantity": "the polarisation that reverses by the layered hexagonal structure, in μC/cm²", "methods_and_checks": ["DFT, from structures that the learned potential PET-MAD proposed. Each semilocal functional has its own relaxations, and any other method is a single point on those of r²SCAN+rVV10. A film is a bulk cell, strained from its own composition's stress-free wurtzite phase. The nearest checks against measurements follow, for r²SCAN+rVV10. The polarisation, against the remanent one of AlScN, AlBN, AlYN, AlGdN, GaScN and ZnMgO films: 7% off on 15 values (mark 10%); the changes are 37% off; 6 of 6 go the right way. This met our marks."], "members": [{"member": "n = 0 (Al32Sc16N48)", "r²SCAN+rVV10": 129.2, "r²SCAN": 129.3, "PBEsol": 128.2, "LDA": 129.6}, {"member": "n = 4 (Al28Sc16B4N48)", "r²SCAN+rVV10": 118.4, "r²SCAN": 119.5, "PBEsol": 117.0, "LDA": 118.1}, {"member": "n = 8 (Al24Sc16B8N48)", "r²SCAN+rVV10": 119.0, "r²SCAN": 119.2, "PBEsol": 117.8, "LDA": 119.1}], "agreement": {"margin": 0.3, "all methods": {"on_each_member's_sign": {"agree": 3, "disagree": 0}, "on_each_pair's_order": {"agree": 2, "disagree": 0, "too_close_to_tell": 1}}, "r²SCAN against r²SCAN+rVV10": {"on_each_member's_sign": {"agree": 3, "disagree": 0}, "on_each_pair's_order": {"agree": 2, "disagree": 0, "too_close_to_tell": 1}, "mean_difference": 0.467, "mean_absolute_difference_as_percent_of_the_mean_size": 0.4, "mean_absolute_difference_in_changes_between_members_as_percent_of_their_mean_size": 9.3}, "PBEsol against r²SCAN+rVV10": {"on_each_member's_sign": {"agree": 3, "disagree": 0}, "on_each_pair's_order": {"agree": 3, "disagree": 0}, "mean_difference": -1.2, "mean_absolute_difference_as_percent_of_the_mean_size": 1.0, "mean_absolute_difference_in_changes_between_members_as_percent_of_their_mean_size": 3.7}, "LDA against r²SCAN+rVV10": {"on_each_member's_sign": {"agree": 3, "disagree": 0}, "on_each_pair's_order": {"agree": 3, "disagree": 0}, "mean_difference": 0.0667, "mean_absolute_difference_as_percent_of_the_mean_size": 0.2, "mean_absolute_difference_in_changes_between_members_as_percent_of_their_mean_size": 6.5}}}]}